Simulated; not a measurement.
{"formula": "Sm3Ru", "space_group": "Pnma", "property": "Bader charges", "method": {"name": "r²SCAN, with Bader's analysis of the density", "program": "our DFT code", "known_error": "In our tests on ten compounds of lanthanides with 4f in the core, our DFT code's charge on the lanthanide was 0.03 to 0.08 e higher than VASP's, and no other element's differed by more."}, "notes": ["Sites are numbered by element in the order of the structure's list, and are given only where an element's atoms differ by 0.05 e or more.", "A Bader charge is not an oxidation state: in a salt it's usually smaller, and in an alloy it also counts how the atoms share the space.", "Our own script averages the atoms' charges, and gives any maximum of the density on a bond between two like atoms of a non-metal or metalloid to those atoms.", "Electrons between the atoms, as in an electride, count as an atom's unless the density has a maximum there.", "The remaining notes are on the crystal's structure and ground state.", "Sm is calculated as trivalent, with its 4f electrons held in the core, so their moment and levels are left out. Its PAW file is pslibrary's, regenerated with an added f projector that was set by agreement with VASP."], "structure": {"cell": {"a": 7.336, "b": 9.494, "c": 6.463}, "sites": [["Sm", "4c", 0.0468, 0.25, 0.1394], ["Sm", "8d", 0.1758, 0.0675, 0.6727], ["Ru", "4c", 0.389, 0.25, 0.9603]], "relaxed_in": "r²SCAN", "starting_structure": "a calculated one from the Materials Project"}, "values": {"mean_charges_e": {"Sm": 0.78, "Ru": -2.35}, "charges_of_unlike_sites_e": {"Sm1": 0.75, "Sm2": 0.8}, "mean_basin_volumes_Å3": {"Sm": 26.4, "Ru": 33.5}}, "ground_state": {"method": "r²SCAN", "program": "our DFT code", "energy_above_hull_meV_per_atom": 0, "magnetic_order_without_4f_moments": "none"}, "run_times": {"this_property": ["Our DFT code, r²SCAN single point with Bader charges (16 atoms, 200 k-points): 34 s on 16 vCPUs (AMD EPYC)."]}}